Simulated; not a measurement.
{"formula": "Ba4Ru3O10", "space_group": "Cmce", "property": "the elastic constants, and the bulk, shear and Young's moduli", "method": {"name": "small strains, starting from the crystal as relaxed in r²SCAN", "program": "our DFT code", "run_in": "r²SCAN", "as_run": ["Our DFT code strained the relaxed crystal, in r²SCAN."], "in_general": "The cell is strained slightly along each independent direction, its atoms are relaxed, and the elastic constants are read from the stresses, in the ground state's own method and magnetic order. The moduli are Hill's means for a dense polycrystal at 0 K. They say how a perfect crystal gives at first, and nothing of when it yields or breaks. Our DFT code, VASP or ABINIT gives the forces and stresses, and our own scripts fit the constants to them. Outside our DFT code they also relax the atoms, and they correct VASP's stress for its cutoff."}, "notes": ["Our DFT code strained the relaxed crystal, in r²SCAN."], "values": {"bulk_modulus_in_GPa": 109, "shear_modulus_in_GPa": 49, "Young's_modulus_in_GPa": 127}, "structure": {"cell": {"a": 5.78, "b": 13.27, "c": 13.106}, "sites": [["Ba", "8f", 0, 0.0352, 0.3619], ["Ba", "8f", 0, 0.2385, 0.1112], ["Ru", "4a", 0, 0, 0], ["Ru", "8f", 0, 0.124, 0.8509], ["O", "8e", 0.25, 0.3777, 0.25], ["O", "8f", 0, 0.0338, 0.1533], ["O", "8f", 0, 0.2319, 0.3535], ["O", "16g", 0.2295, 0.1115, 0.9638]], "relaxed_in": "r²SCAN", "starting_structure": "a calculated one from the Materials Project"}, "notes_on_the_results": {"notes": ["Elastic constants in GPa (atoms relaxed under strains of about 1%, x along a and y in the plane of a and b): C₁₁ = 185, C₁₂ = 77.0, C₁₃ = 68.3, C₂₂ = 187, C₂₃ = 79.0, C₃₃ = 160, C₄₄ = 51.4, C₅₅ = 45.7, C₆₆ = 44.3.", "A polycrystal, by Hill's mean: bulk modulus 109 GPa, shear modulus 48.6 GPa, Young's modulus 127 GPa, Poisson's ratio 0.31."]}, "run_times": {"this_calculation": ["Our DFT code, r²SCAN relaxation in a fixed cell for the elastic constants, 7 runs (34 atoms, 500 k-points, spin-polarised): from 13 min (4 steps) to 1.9 h (8 steps) on 16 vCPUs, summing to 8.7 h.", "Our DFT code, r²SCAN single point for the elastic constants (34 atoms, 500 k-points, spin-polarised): 4.9 min on 16 vCPUs (AMD EPYC).", "Together these used 141 vCPU-hours."]}}